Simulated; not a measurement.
{"formula": "ScPuF6", "space_group": "Fm-3m", "property": "magnetic ground state among collinear orders", "method": {"name": "r²SCAN", "program": "dft", "known_error": "On compounds of Ce, Yb and the actinides in our tests, it told rightly whether a magnet has a net moment or is an antiferromagnet in 29 of 41, and gave moments to 30 of 43 that have no magnetic order."}, "notes": ["The moments are spins alone, and a site's is that within a sphere whose radius is about 0.4 of its atom's shortest bond.", "The values with spin–orbit coupling rest on a further run, with no atom moved and the spins started along c. All the others leave it out. A small change in an actinide's spin doesn't show that the coupling matters little.", "A partly filled 5f shell has several states in r²SCAN, and a calculation can end in one that is up to 0.1 eV per atom above the lowest, with another gap and another ranking of the magnetic orders.", "The moments on plutonium are the spins alone, without the orbital moment, which opposes the spin and is usually as large or larger. The real moments on plutonium, and their order, may be quite different, or they may vanish. With five 5f electrons plutonium's real moment is about 1 μB at most, and with six it is zero, so a larger spin here doesn't mean a larger real moment.", "r²SCAN puts the filled 5f levels of plutonium too high and the empty ones too low, so the real gap may be much wider than r²SCAN's, as it was by 1.5 to 2 eV in our tests of three dioxides.", "With spin–orbit coupling a gap in r²SCAN is usually too narrow, so it needn't be nearer the real one than the gap without."], "caution": "Some of these results are doubtful; see the notes after them.", "structure": {"cell": {"a": 8.624}, "sites": [["Sc", "4a", 0, 0, 0], ["Pu", "4b", 0.5, 0.5, 0.5], ["F", "24e", 0.234, 0, 0]], "relaxed_in": "r²SCAN", "starting_structure": "a calculated one from the Alexandria database"}, "values": {"magnetic_order": "ferromagnetic", "kind_of_order_is_decided_in_this_method": false, "net_moment_μB_per_formula_unit": 5.0, "magnetisation_T": 0.36, "site_moments_μB": {"Pu": 4.39}, "with_spin_orbit": {"sizes_of_spin_moments_μB": {"Pu": 4.23}, "net_spin_moment_μB_per_formula_unit": 4.85}, "without_it_on_the_same_k_points": {"sizes_of_spin_moments_μB": {"Pu": 4.39}, "net_spin_moment_μB_per_formula_unit": 5.0}, "list_of_orders_from_another_structure_or_filling": [{"order": "parallel spins", "energy_meV_per_magnetic_atom": 0}, {"order": "spins opposed in none of the Pu–Pu pairs at 6.08 Å and all at 6.11 Å", "energy_meV_per_magnetic_atom": 0.1}, {"order": "spins opposed in half of the Pu–Pu pairs at 6.08 Å and half at 6.11 Å", "energy_meV_per_magnetic_atom": 0.1}, {"order": "spins opposed in all of the Pu–Pu pairs at 6.08 Å and half at 6.11 Å", "energy_meV_per_magnetic_atom": 0.2}]}, "ground_state": {"method": "r²SCAN", "program": "dft", "energy_above_hull_meV_per_atom": 98}, "notes_on_the_results": {"notes": ["By their coarse meshes of k-points, the list's energies can be several meV off.", "The runs in the list of orders had another structure, spin state or filling of the orbitals than the ground state, so their energies don't measure the coupling of its spins.", "The lowest orders that were compared lie within 1 meV per magnetic atom of each other, so in this method the crystal would order only below about 10 K, if at all, unless other pairs of spins couple more strongly.", "The magnetic order is undecided, since the lowest states are too close to rank with confidence. One of them has opposed spins and no net moment, and the values are for another.", "This is the lowest state found from 11 collinear starts. The list's distances and energies, per Pu, are from rougher runs with fewer k-points, on one structure close to the final one. With the two compared states relaxed and with the full k-points, the best other state lies within 0.1 meV per Pu of it.", "Parallel spins gain 639 meV per Pu on leaving the crystal's symmetry, under which the electrons share a degenerate level's orbitals equally. That comes from filling some of those orbitals rather than others, together with the distortion, and mostly from the filling if the atoms hardly move.", "Spin–orbit coupling, which the search of orders leaves out, splits an f shell's levels by itself, so the real crystal may gain nothing by distorting.", "A distortion to a lower symmetry strains the crystal by up to 0.5% and shifts atoms by up to 0.02 Å, which is averaged out in the structure that is given. Before that averaging, Pu has 6 F (4 at 2.28 and 2 at 2.32 Å)."]}}